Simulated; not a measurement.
{"formula": "CaPd6Bi6", "space_group": "Immm", "property": "electric field gradients and quadrupole couplings", "method": {"name": "r²SCAN", "program": "our DFT code", "known_error": "In our tests on 74 crystals, 83 quadrupole couplings of various elements lay typically 10% from the measured ones, and within 25% four times in five, though small ones can be far off."}, "notes": ["The gradients are for atoms at rest. Vzz is the tensor's principal value of largest size. A coupling is the size of eQVzz/h, for the isotope's tabulated quadrupole moment Q (Stone, IAEA, INDC(NDS)-0833, 2021, and for Bi arXiv:2503.19488). A site's number counts its element's sites in the structure's order. The gradients are calculated with harder PAW data than usual, which can change the gradients at elements other than Bi by about a tenth.", "Spin–orbit coupling is left out, which can move the gradients at and beside Bi. In our tests it moved some heavy elements' by next to nothing, and Bi's in Bi₂Se₃ by over half."], "caution": "Some of these results are doubtful; see the notes after them.", "structure": {"cell": {"a": 5.889, "b": 9.443, "c": 10.277}, "sites": [["Ca", "2a", 0, 0, 0], ["Pd", "4h", 0, 0.2492, 0.5], ["Pd", "8k", 0.25, 0.25, 0.25], ["Bi", "4g", 0, 0.3334, 0], ["Bi", "4i", 0, 0, 0.3326], ["Bi", "4j", 0.5, 0, 0.1647]], "relaxed_in": "r²SCAN", "starting_structure": "a calculated one from the Alexandria database"}, "values": {"sites": {"Ca": {"Vzz_1e21_V_per_m2": -0.11, "asymmetry": 0.96, "isotope": "43Ca", "quadrupole_coupling_size_MHz": 0.108, "highest_NQR_line_MHz": 0.021}, "Pd1": {"Vzz_1e21_V_per_m2": -5.05, "asymmetry": 0.36, "isotope": "105Pd", "quadrupole_coupling_size_MHz": 80.6, "highest_NQR_line_MHz": 23.6}, "Pd2": {"Vzz_1e21_V_per_m2": -5.04, "asymmetry": 0.42, "isotope": "105Pd", "quadrupole_coupling_size_MHz": 80.4, "highest_NQR_line_MHz": 23.4}, "Bi1": {"Vzz_1e21_V_per_m2": -16.6, "asymmetry": 0.22, "Vzz_axis": "along b (along its bonds to Bi and Ca)", "isotope": "209Bi", "quadrupole_coupling_size_MHz": 169, "highest_NQR_line_MHz": 28.1}, "Bi2": {"Vzz_1e21_V_per_m2": 30.9, "asymmetry": 0.65, "Vzz_axis": "along a", "isotope": "209Bi", "quadrupole_coupling_size_MHz": 316, "highest_NQR_line_MHz": 50.7}, "Bi3": {"Vzz_1e21_V_per_m2": 21.8, "asymmetry": 0.04, "Vzz_axis": "along c", "isotope": "209Bi", "quadrupole_coupling_size_MHz": 222, "highest_NQR_line_MHz": 37.0}}}, "ground_state": {"method": "r²SCAN", "program": "our DFT code", "energy_above_hull_meV_per_atom": 118, "magnetic_order": "none"}, "notes_on_the_results": {"notes": ["By Löwdin's projections, Bi1's p orbital along the axis of Vzz holds 1.06 electrons, and the two across it 1.06 each on average; Bi2's p orbital along the axis of Vzz holds 0.94 electrons, and the two across it 1.11 each on average; Bi3's p orbital along the axis of Vzz holds 1.02 electrons, and the two across it 1.14 each on average. These counts move charge from anions to cations, so they compare only between sites with like neighbours, and to about 0.03 electron. In our tests an imbalance of under 0.2 electron followed the gradient poorly.", "The gradient at Pd1 and Pd2 is what is left of large parts that cancel. In our repeats of gradients over 0.3 × 10²¹ V/m² that passed our other checks, our DFT code's and VASP's sizes differed by over a quarter at 3 of 36 sites of Pd and 12 of 55 of Pt.", "At Ca, Pd1 and Pd2, a coarser mesh of k-points may change the gradient by up to a quarter, or by 0.04 × 10²¹ V/m² where it is small.", "Where the asymmetry is near 1, Vzz's sign and axis say little."]}, "run_times": {"this_property": ["Our DFT code, r²SCAN single point with electric field gradients, 2 runs (13 atoms, 800 eV cutoff): 73 s (360 k-points) and 2.2 min (720 k-points) on 16 vCPUs (Intel Xeon).", "Our DFT code, r²SCAN single point (13 atoms, 360 k-points): 38 s on 16 vCPUs (Intel Xeon).", "Together these used 65 vCPU-minutes."]}}